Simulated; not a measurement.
{"formula": "LiNb2B6", "space_group": "P6/mmm", "property": "orbital make-up of the electronic states", "method": {"name": "r²SCAN, with Löwdin's projections of the states", "program": "our DFT code", "known_error": "In our tests on 61 crystals, our DFT code and VASP agreed within 0.05 eV on a centre and 1 point on a share nine times in ten, but another choice of orbitals often changes a share by 10 to 60% of itself, and typically moves a centre by 0.1 eV, or by 0.3 for an early metal's d and 0.7 for a metal's p."}, "notes": ["Our DFT code projects the states on free atoms' orbitals, made orthogonal by Löwdin's method, and our own script averages over energy, so counts and shares are approximate.", "A shell's centre is the mean energy of the middle 80% of its filled states, over all its element's atoms, and its marks are the means around their 10% and 90% points. Its count includes its share of the bonds, so a formally empty shell has one too.", "Energies are from the Fermi level, and states are counted down to −17 eV. A shell may have gaps between its marks, so its centre is a mean and needn't be a level. Weight in a distant band can pull a mark far out, and the centre too.", "Densities of states are of both spins, and are converged to about 5%, except beside narrow peaks and in dips. Those at the Fermi level are averaged over about 0.1 eV, so beside a steep edge they take in its tail.", "The rest of the states lies in shells that aren't named, such as most elements' outer s, or in no orbital, as between the atoms. Most metals' empty p shells aren't projected on, so their neighbours' counts and shares take in part of that weight."], "structure": {"cell": {"a": 5.29, "c": 3.316}, "sites": [["Li", "1a", 0, 0, 0], ["Nb", "2c", "1/3", "2/3", 0], ["B", "6k", 0.33, 0, 0.5]], "relaxed_in": "r²SCAN", "starting_structure": "a calculated one from the Alexandria database"}, "values": {"filled_shells": {"Nb 4d": {"electrons_per_atom": 4.0, "centre_eV": -3.89, "lower_mark_eV": -9.1, "upper_mark_eV": -0.9}, "B 2p": {"electrons_per_atom": 2.5, "centre_eV": -4.72, "lower_mark_eV": -9.4, "upper_mark_eV": -1.7}}, "states_at_the_fermi_level_per_eV_per_atom": 0.22, "mean_states_per_eV_per_atom_in_ranges_from_the_fermi_level": {"−1.5 to 0 eV": 0.19, "−0.3 to 0 eV": 0.22, "0 to 0.3 eV": 0.17, "0 to 1.5 eV": 0.18}, "shares_at_the_fermi_level_percent": {"Nb 4d": 59, "B 2p": 37, "the rest": 4}, "states_at_the_fermi_level_per_eV_per_atom_of_its_element": {"Nb 4d": 0.57, "B 2p": 0.12}}, "ground_state": {"method": "r²SCAN", "program": "our DFT code", "energy_above_hull_meV_per_atom": 0, "magnetic_order": "none"}, "notes_on_the_results": {"notes": ["Within 1.5 eV of the Fermi level the density of states, per eV and atom and averaged over about 0.1 eV, is highest (0.31) at the upper end of that range. Within 1.5 eV of the Fermi level it is lowest (0.10) at +0.50 eV."]}, "run_times": {"this_property": ["Our DFT code, r²SCAN single point with density of states (9 atoms, 704 k-points, 3,920-point k-mesh for the density of states): 17 s on 4 vCPUs (Intel Xeon)."]}}